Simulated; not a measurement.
{"formula": "MnPSe3", "space_group": "R-3", "property": "lattice thermal conductivity", "of": {"temperature_K": 300}, "method": {"name": "the phonons' Boltzmann equation with three-phonon, four-phonon and isotope scattering but none by spins, and wave-like tunnelling between branches, on forces from r²SCAN+rVV10", "program": "The DFT code, phono3py 4.13 and FourPhonon 1.3, with our own scripts for the force constants", "known_error": "In our test of r²SCAN+rVV10 near 300 K on 14 crystals of layers or chains, and none of molecules, it was typically a factor of 1.4 from the measured value, and mostly too high. None of those was a metal or a magnet, or held hydrogen."}, "notes": ["The crystal is taken as perfectly ordered, and any mixing of its elements on one kind of site, as in a solid solution, would usually lower the conductivity, and greatly if their masses differ widely.", "The conductivity is a mean over directions, for the perfect lattice as it is at 0 K, whether or not that survives to this temperature.", "The force constants were fitted to the forces in 142 randomly displaced supercells, with Born charges found by perturbation theory with PBEsol+U, on the crystal as relaxed in that, with a U of 3.9 eV on Mn.", "Across weak bonds the value is the least sure: in three layered crystals, other random supercells moved it by 11 to 24%, and the ratio of the best direction to the worst by up to 37%.", "The forces are those of the antiferromagnetic state that was calculated, at 0 K. Heat that the spins carry is left out, and so is their scattering of phonons. That scattering would lower the lattice's part, above all where the spins are disordered. In our test at 300 K, MnF₂, MnO and MnTe, and NiO and Fe₂O₃ with a U, came out at 0.7 to 1.4 times their measured conductivities, but Cr₂O₃ at 3.4 times.", "The strongest bonds set the cubic forces' share, which says little of a loosely held atom.", "The carriers' medians are weighted by the heat that each mode carries, and that of the free path needn't be the product of the other two. These medians follow whichever modes still carry the heat, so more scattering can raise them.", "The carriers' speed along a direction is only its part that way, and the figures that name no direction are of the mean.", "Branches are counted from the lowest at each wavevector.", "The phonons' mesh has 1,089 wavevectors, and a listed mode's share of the heat is that of all its equivalent wavevectors together. The modes nearest Γ also stand for the longer waves that the mesh misses, so their shares, and those of the lowest frequencies, depend on the mesh.", "Tunnelling between branches is in the conductivity, and is left out of the shares of the heat and of the medians.", "The grains' walls are taken to scatter every phonon. The values by axis within one grain have the bulk crystal's tunnelling.", "The heat capacity and the diffusivity too are the vibrations' alone.", "Wavevectors q are in the reciprocal axes of the conventional cell.", "The remaining notes are on the crystal's structure and ground state.", "Without a U, the gap in r²SCAN+rVV10 of a compound with moments on an open d shell can be several times too narrow.", "r²SCAN+rVV10 can choose the wrong magnetic order, or give one to a crystal that really has none."], "structure": {"cell": {"a": 6.354, "c": 20.072}, "sites": [["Mn", "6c", 0, 0, 0.1675], ["P", "6c", 0, 0, 0.4446], ["Se", "18f", -0.0009, 0.3351, 0.2512]], "relaxed_in": "r²SCAN+rVV10", "starting_structure": "a calculated one from the Materials Project"}, "values": {"conductivity_W_per_m_K": 3.1, "conductivity_by_axis_W_per_m_K": {"a": 4.1, "b": 4.1, "c": 0.94}, "isotopically_pure_conductivity_W_per_m_K": 3.1, "conductivity_in_100_nm_grains_W_per_m_K": 2.1, "conductivity_by_axis_within_one_100_nm_grain_W_per_m_K": {"a": 2.9, "b": 2.9, "c": 0.53}, "frequency_below_which_heat_is_carried_in_100_nm_grains_cm-1": {"50%": 46, "90%": 99}, "percent_of_heat_by_the_lowest_three_branches_in_100_nm_grains": 69, "lattice_thermal_diffusivity_mm2_per_s": 1.9, "isochoric_heat_capacity_MJ_per_m3_K": 1.62, "heat_carriers": {"median_free_path_nm": 39, "median_speed_km_per_s": 2.2, "median_lifetime_ps": 13, "percent_of_heat_capacity_that_carries_half_the_heat": 1.3}, "heat_carriers_along_the_best_direction": {"median_speed_km_per_s": 1.9, "median_lifetime_ps": 12, "percent_of_heat_capacity_that_carries_half_the_heat": 0.83}, "heat_carriers_along_the_worst_direction": {"median_speed_km_per_s": 1.4, "median_lifetime_ps": 36, "percent_of_heat_capacity_that_carries_half_the_heat": 0.1}, "frequency_below_which_heat_is_carried_cm-1": {"50%": 42, "90%": 81}, "percent_of_heat_by_frequency_cm-1": {"0 to 20": 13, "20 to 40": 35, "40 to 60": 26, "60 to 80": 16, "80 to 100": 3, "100 to 120": 1, "120 to 140": 3, "over 140": 3}, "percent_of_heat_by_branch": {"1": 24, "2": 24, "3": 28, "4": 14, "5": 1, "6": 1, "7 to 30": 9}, "modes_that_carry_the_most_heat": [{"branch": 3, "at": "q = (1/11, 0, 0)", "equivalent_wavevectors": 6, "frequency_cm-1": 25, "speed_km_per_s": 4.4, "lifetime_ps": 36, "percent_of_heat": 4.2}, {"branch": 3, "at": "q = (1/11, 0, 1/3)", "equivalent_wavevectors": 6, "frequency_cm-1": 26, "speed_km_per_s": 4.2, "lifetime_ps": 32, "percent_of_heat": 3.0}, {"branch": 3, "at": "q = (0, 1/11, 1/3)", "equivalent_wavevectors": 6, "frequency_cm-1": 26, "speed_km_per_s": 4.2, "lifetime_ps": 30, "percent_of_heat": 2.8}, {"branch": 2, "at": "q = (1/11, 0, 0)", "equivalent_wavevectors": 6, "frequency_cm-1": 15, "speed_km_per_s": 2.7, "lifetime_ps": 42, "percent_of_heat": 1.8}, {"branch": 1, "at": "q = (1/11, 0, 1/3)", "equivalent_wavevectors": 6, "frequency_cm-1": 15, "speed_km_per_s": 2.0, "lifetime_ps": 77, "percent_of_heat": 1.6}, {"branch": 1, "at": "q = (0, 1/11, 1/3)", "equivalent_wavevectors": 6, "frequency_cm-1": 15, "speed_km_per_s": 2.0, "lifetime_ps": 73, "percent_of_heat": 1.6}, {"branch": 3, "at": "q = (1/11, 1/11, 1/3)", "equivalent_wavevectors": 6, "frequency_cm-1": 42, "speed_km_per_s": 4.1, "lifetime_ps": 20, "percent_of_heat": 1.5}, {"branch": 3, "at": "q = (0, 0, 1/3)", "equivalent_wavevectors": 2, "frequency_cm-1": 14, "speed_km_per_s": 2.4, "lifetime_ps": 110, "percent_of_heat": 1.4}], "heat_capacity_weighted_anharmonic_linewidth_percent_of_frequency": 1.7, "cubic_forces_at_classical_thermal_displacements_percent_of_harmonic": 17, "four_phonon_percent_of_heat_carrying_phonons_scattering": 8, "tunnelling_percent_of_conductivity": 4}, "measured": ["Measured: thermal conductivity 7 W/(m K) (single crystal, in the basal plane, 295 K, steady-state heater and two thermocouples)."], "ground_state": {"method": "r²SCAN+rVV10", "program": "dft", "energy_above_hull_meV_per_atom": 0, "magnetic_order": "antiferromagnetic"}, "notes_on_the_results": {"notes": ["The conductivity would be 9% higher without four-phonon scattering, and 3% lower in the relaxation-time approximation.", "Our own correction for the longest sound waves, which phono3py's mesh samples poorly, gives 9% of the conductivity.", "Tunnelling isn't calculated again for the mean values without four-phonon scattering, with one isotope of each element and in grains, but is held at 0.13 W/(m K).", "By the fitted force constants, the lowest optical mode at Γ is 56 cm⁻¹, with 66% of its kinetic energy on Se and 34% on Mn; and the lowest mode of the waves that double the cell, at q = (0, 0, 3/2), is 23 cm⁻¹, moving the atoms mostly perpendicular to c, with 72% of its kinetic energy on Se and 18% on Mn. Under 40 cm⁻¹ the fit can be off by tens of cm⁻¹, and can hide a weak instability.", "A separate calculation of its harmonic spectrum, by frozen waves, found no imaginary mode at its own wavevectors."]}, "run_times": {"this_property": ["Drawing of randomly displaced supercells: 2 s on 4 vCPUs (AMD EPYC).", "r²SCAN+rVV10 single point, 146 runs (spin-polarised): from 18 s (30 atoms, 12 k-points) to 82 s (50 atoms, 18 k-points) on 16 vCPUs (AMD EPYC), summing to 81 min.", "PBEsol+U single point (10 atoms, 50 k-points, spin-polarised): 11 s on 4 vCPUs (AMD EPYC).", "PBEsol+U relaxation (10 atoms, 50 k-points, spin-polarised, 8 steps): 32 s on 4 vCPUs (AMD EPYC).", "PBEsol+U relaxation (10 atoms, 196 k-points, spin-polarised, 2 steps): 12 s on 16 vCPUs (AMD EPYC).", "PBEsol+U single point with band energies, 3 runs (10 atoms, 196 k-points, spin-polarised): from 16 s (bands at 46 k-points) to 24 s (bands at 65 k-points) on 16 vCPUs (AMD EPYC), summing to 56 s.", "PBEsol+U DFPT permittivity and Born charges with their ground state (10 atoms, 81 k-points, 200-point k-mesh for the field's response in a reduced basis, spin-polarised): 3.3 min on 16 vCPUs (AMD EPYC).", "phono3py and FourPhonon, phonon Boltzmann transport with three-phonon scattering and randomly sampled four-phonon processes, after a fit of force constants to given forces (10 atoms, 1,089 three-phonon q-points): 3.4 min on 16 vCPUs (Intel Xeon).", "Together these used 24 vCPU-hours."]}}